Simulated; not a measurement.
{"formula": "LiRaAs", "space_group": "P6_3/mmc", "property": "relaxed structure and formation energy", "method": {"name": "r²SCAN+rVV10", "program": "dft", "known_error": "On compounds with a large volume per atom in our tests, it missed measured formation enthalpies by 0.06 eV per atom and volumes by 1.7% on average."}, "notes": ["A learned potential took the relaxation's first steps, and DFT finished it. No distortion of lower symmetry was looked for, except any that an order of spins or orbitals brings, so the crystal may be unstable against one.", "The values with spin–orbit coupling rest on a further run, with no atom moved. All the others leave it out.", "The hull is built from a list of measured and predicted phases of these elements, in the same method. Most of those were relaxed by a learned potential and then loosely by DFT, which in a few left the potential's cell as it was.", "The formation energy is relative to bcc Li, bcc Ra and grey As.", "Nearly all the compounds of Ra from which the hull is built are copies of like elements' compounds, so a missing competing phase is likelier than usual.", "Radium has no stable isotope, so this crystal is radioactive.", "The gap in r²SCAN+rVV10 is typically 20 to 30% too narrow, by our tests.", "With spin–orbit coupling a gap in r²SCAN+rVV10 is usually too narrow, so it needn't be nearer the real one than the gap without."], "structure": {"cell": {"a": 4.678, "c": 9.174}, "sites": [["Li", "2c", "1/3", "2/3", 0.25], ["Ra", "2a", 0, 0, 0], ["As", "2d", "1/3", "2/3", 0.75]], "relaxed_in": "r²SCAN+rVV10", "before_relaxation": {"source": "a guess, made by putting other elements into another crystal's structure, with its cell estimated from like compounds, by learned potentials and a fit to DFT's volumes", "space_group": "P6_3/mmc", "cell": {"a": 4.694, "c": 9.496}, "sites": [["Li", "2c", "1/3", "2/3", 0.25], ["Ra", "2a", 0, 0, 0], ["As", "2d", "1/3", "2/3", 0.75]]}}, "values": {"formation_energy_eV_per_atom": -1.079, "energy_above_hull_meV_per_atom": 0, "cohesive_energy_eV_per_atom": 3.2, "band_gap_eV": 1.11, "gap_is_direct": true, "least_direct_gap_eV": 1.11, "density_g_per_cm3": 5.88, "volume_Å3_per_atom": 28.97, "magnetic_order": "none", "formation_energy_with_spin_orbit_eV_per_atom": -1.083, "band_gap_with_spin_orbit_eV": 1.0, "least_direct_gap_with_spin_orbit_eV": 1.0, "dimensions_of_bonding": 3, "is_polar": false, "nearest_neighbours_Å": {"Li–As": 2.7, "Li–Ra": 3.54}, "neighbours": {"Li": "3 As at 2.70 Å and 6 Ra at 3.54 Å [LiAs₃ trigonal plane]", "Ra": "6 Li at 3.54 Å and 6 As at 3.54 Å [RaAs₆ octahedron, angles 83 to 97°]", "As": "3 Li at 2.70 Å and 6 Ra at 3.54 Å"}, "lowest_mixture_of_other_formulas": [{"formula": "Li4RaAs2", "space_group": "R-3m", "share_of_atoms": 0.583, "formation_energy_eV_per_atom": -0.938, "structure_is_by_analogy": true}, {"formula": "Ra3As2", "space_group": "I-42d", "share_of_atoms": 0.417, "formation_energy_eV_per_atom": -1.184, "structure_is_by_analogy": true}], "energy_above_that_mixture_meV_per_atom": -38}, "notes_on_the_results": {"notes": ["Through its 3 As, Li shares edges with 6 Ra, and corners with 6 Li (Li–As–Li 120°) and 6 Ra. Through its 6 As, Ra shares faces with 2 Ra, edges with 6 Li and 6 Ra, and corners with 6 Li and 12 Ra (Ra–As–Ra 135°).", "Another structure of this formula, one built by analogy with a form of LiSrAs, in space group Pnma, lies 10 meV per atom above the crystal.", "The relaxed crystal is itself among the listed phases, one built by analogy with a form of LiBaP.", "No moments survive from a start with parallel spins.", "The band gap is direct, at Γ."]}, "run_times": {"relaxation_and_ground_state": ["The learned potential PET-MAD, first guess at the structure, which DFT may not use (6 atoms): 15 s on 4 vCPUs (AMD EPYC).", "r²SCAN+rVV10 single point, 3 runs (6 atoms): from 14 s (75 k-points) to 25 s (75 k-points, spin-polarised) on 4 vCPUs (Intel Xeon), summing to 56 s.", "r²SCAN+rVV10 relaxation (6 atoms, 147 k-points, 5 steps): 69 s on 4 vCPUs (Intel Xeon).", "r²SCAN+rVV10 single point with band energies, 2 runs (6 atoms, 75 k-points): 9 s (bands at 3 k-points) and 20 s (bands at 56 k-points) on 4 vCPUs (Intel Xeon).", "r²SCAN+rVV10+SOC single point with band energies (6 atoms, 75 k-points, bands at 8 k-points): 61 s on 4 vCPUs (Intel Xeon).", "r²SCAN+rVV10+SOC single point with band energies (6 atoms, 75 k-points, with a search for the band edges over many further k-points): 45 s on 16 vCPUs (Intel Xeon).", "Together these used 27 vCPU-minutes."]}}